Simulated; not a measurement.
{"formula": "Ra2CoMoO6", "space_group": "Fm-3m", "property": "Bader charges", "method": {"name": "r²SCAN+U (U = 2.3 eV on Co and 2.7 eV on Mo), with Bader's analysis of the density", "program": "our DFT code", "known_error": "In our tests on over 100 crystals, our DFT code's and VASP's mean charges of an element differed by 0.01 e in the median, and by about 0.3 e at most, in perchlorates, where our DFT code's match a calculation with all the electrons."}, "notes": ["A Bader charge is not an oxidation state: in a salt it's usually smaller, and in an alloy it also counts how the atoms share the space.", "Our own script averages the atoms' charges, and gives any maximum of the density on a bond between two like atoms of a non-metal or metalloid to those atoms.", "The values leave out spin–orbit coupling.", "The remaining notes are on the crystal's structure and ground state.", "Nearly all the compounds of Ra from which the hull is built are copies of like elements' compounds, so a missing competing phase is likelier than usual.", "In our tests on oxides, the gap in r²SCAN with a U missed measured ones by 0.5 eV on average, and was about as often too wide as too narrow.", "r²SCAN+U can choose the wrong magnetic order, or give one to a crystal that really has none."], "values": {"mean_charges_e": {"Ra": 1.64, "Co": 1.43, "Mo": 2.84, "O": -1.26}, "mean_basin_volumes_Å3": {"Ra": 23.4, "Co": 9.6, "Mo": 8.4, "O": 12.4}}, "structure": {"cell": {"a": 8.226}, "sites": [["Ra", "8c", 0.25, 0.25, 0.25], ["Co", "4a", 0, 0, 0], ["Mo", "4b", 0.5, 0.5, 0.5], ["O", "24e", 0.2646, 0, 0]], "relaxed_in": "r²SCAN+U (U = 2.3 eV on Co and 2.7 eV on Mo)", "starting_structure": "a guess, made by putting other elements into another crystal's structure, with its cell estimated from like compounds, by learned potentials and a fit to DFT's volumes"}, "ground_state": {"method": "r²SCAN+U", "program": "our DFT code", "energy_above_hull_meV_per_atom": 0, "magnetic_order": "antiferromagnetic"}, "run_times": {"this_property": ["Our DFT code, r²SCAN+U single point with Bader charges (20 atoms, 200 k-points, spin-polarised): 20 s on 16 vCPUs (AMD EPYC)."]}}